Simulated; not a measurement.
{"formula": "BaFe3(PO4)3", "space_group": "Imma", "property": "orbital make-up of the electronic states", "method": {"name": "r²SCAN+U (U = 2.5 eV on Fe), with Löwdin's projections of the states", "program": "our DFT code", "known_error": "In our tests on eleven compounds of Cr to Ni, VASP's U, which acts on other orbitals than our DFT code's, gave the d states 1 to 9 points more of the valence edge, in one made the lowest empty state another band's, and moved the d states' centre up by up to 0.4 eV and the anion's p down by up to 0.6 in the five where those were compared, while another choice of orbitals often changes a share by 10 to 60% of itself."}, "notes": ["Our DFT code projects the states on free atoms' orbitals, made orthogonal by Löwdin's method, and our own script averages over energy, so counts and shares are approximate.", "A shell's centre is the mean energy of the middle 80% of its filled states, over all its element's atoms, and its marks are the means around their 10% and 90% points. Its count includes its share of the bonds, so a formally empty shell has one too.", "What a shell has below the lowest energy that is counted, as in the 2s bands of N, O and F, is left out, so its count can be short.", "Energies are from the valence-band top, and states are counted down to −12 eV, or −17 for Ba 5p. A shell may have gaps between its marks, so its centre is a mean and needn't be a level. Weight in a distant band can pull a mark far out, and the centre too.", "The U lowers the filled states of the shell that it acts on and raises the empty ones, so these figures depend on its size.", "The shares of the highest filled and the lowest empty state are means over any states that are degenerate with them. Those within 0.3 eV can differ, since a flatter band nearby can outweigh that state.", "The rest of the states lies in shells that aren't named, such as most elements' outer s, or in no orbital, as between the atoms. Most metals' empty p shells aren't projected on, so their neighbours' counts and shares take in part of that weight.", "The empty d shell of Ba is projected on for the shares, and not for the counts.", "The d shell of Ba is wide enough to take in part of the neighbours' states, so its weight in the filled states can be too high.", "These states are calculated without spin–orbit coupling, which would split Ba 5p.", "The remaining notes are on the crystal's structure and ground state.", "In our tests on oxides, the gap in r²SCAN with a U missed measured ones by 0.5 eV on average, and was about as often too wide as too narrow.", "r²SCAN+U can choose the wrong magnetic order, or give one to a crystal that really has none."], "caution": "The crystal's structure or ground state is in some doubt; see the notes after the results.", "structure": {"cell": {"a": 10.582, "b": 13.516, "c": 6.641}, "sites": [["Ba", "4e", 0, 0.25, 0.3913], ["Fe", "4a", 0, 0, 0], ["Fe", "8g", 0.25, 0.6319, 0.25], ["P", "4e", 0, 0.25, 0.8964], ["P", "8g", 0.25, 0.0716, 0.25], ["O", "8h", 0, 0.1563, 0.0269], ["O", "8i", 0.1174, 0.25, 0.7578], ["O", "16j", 0.1378, 0.0014, 0.7942], ["O", "16j", 0.2164, 0.1339, 0.4336]], "relaxed_in": "r²SCAN+U (U = 2.5 eV on Fe)", "starting_structure": "a calculated one from the Materials Project"}, "values": {"filled_shells": {"Ba 5p": {"electrons_per_atom": 5.9, "centre_eV": -11.97, "lower_mark_eV": -12.1, "upper_mark_eV": -10.3}, "Fe 3d": {"electrons_per_atom": 6.0, "centre_eV": -4.65, "lower_mark_eV": -8.5, "upper_mark_eV": -0.8}, "P 3p": {"electrons_per_atom": 1.0, "centre_eV": -6.86, "lower_mark_eV": -8.2, "upper_mark_eV": -4.1}, "O 2p": {"electrons_per_atom": 5.1, "centre_eV": -4.69, "lower_mark_eV": -8.2, "upper_mark_eV": -2.3}}, "shares_within_0.3_eV_of_the_valence_band_top_percent": {"Fe 3d": 94, "O 2p": 5, "the rest": 1}, "shares_within_0.3_eV_of_the_conduction_band_bottom_percent": {"Fe 3d": 91, "O 2p": 7, "the rest": 1}, "shares_of_the_highest_filled_state_percent": {"Fe 3d": 94, "O 2p": 6, "the rest": 1}, "shares_of_the_lowest_empty_state_percent": {"Fe 3d": 92, "O 2p": 6, "the rest": 2}, "other_spins_edge_below_the_valence_band_top_eV": 1.02, "other_spins_edge_above_the_conduction_band_bottom_eV": 2.61, "top_and_bottom_have_opposite_spins": true}, "ground_state": {"method": "r²SCAN+U", "program": "our DFT code", "energy_above_hull_meV_per_atom": 0, "magnetic_order": "ferrimagnetic", "kind_of_order_is_decided_in_this_method": false}, "notes_on_the_results": {"notes": ["The highest energy at which Ba 5p holds most of the states is −11.87 eV, and the next band begins 1.30 eV above that.", "The remaining notes are on the crystal's structure and ground state.", "The magnetic order is undecided, since the lowest states are too close to rank with confidence.", "The gap depends on the order: in r²SCAN+U and on the same k-points, another state, with opposed spins and no net moment, has a gap that is 0.17 eV wider.", "The electrons with a U may settle in several states, and this is the lowest that a search found in this cell."]}, "run_times": {"this_property": ["Our DFT code, r²SCAN+U single point with density of states, 2 runs (38 atoms, 5×5×5 k-mesh, 10×10×10 k-mesh for the density of states, spin-polarised): 4.2 to 4.8 min each on 16 vCPUs (AMD EPYC).", "Of these, the runs added for the analysis of the shells (methods run: r²SCAN+U) used 78 vCPU-minutes.", "Of these, the runs added for the analysis of the band edges (methods run: r²SCAN+U) used 67 vCPU-minutes.", "A calculation may also rest on runs that weren't added for it."]}}